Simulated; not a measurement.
{"formula": "CsPbAlSe3", "space_group": "Cmcm", "property": "orbital make-up of the electronic states", "method": {"name": "r²SCAN+rVV10, with Löwdin's projections of the states", "program": "our DFT code", "known_error": "In our tests on 61 crystals, our DFT code and VASP agreed within 0.05 eV on a centre and 1 point on a share nine times in ten, but another choice of orbitals often changes a share by 10 to 60% of itself, and typically moves a centre by 0.1 eV, or by 0.3 for an early metal's d and 0.7 for a metal's p."}, "notes": ["Our DFT code projects the states on free atoms' orbitals, made orthogonal by Löwdin's method, and our own script averages over energy, so counts and shares are approximate.", "A shell's centre is the mean energy of the middle 80% of its filled states, over all its element's atoms, and its marks are the means around their 10% and 90% points. Its count includes its share of the bonds, so a formally empty shell has one too.", "Energies are from the valence-band top, and states are counted down to −17 eV. A shell may have gaps between its marks, so its centre is a mean and needn't be a level. Weight in a distant band can pull a mark far out, and the centre too.", "The shares of the highest filled and the lowest empty state are means over any states that are degenerate with them. Those within 0.3 eV can differ, since a flatter band nearby can outweigh that state.", "The rest of the states lies in shells that aren't named, such as most elements' outer s, or in no orbital, as between the atoms. Most metals' empty p shells aren't projected on, so their neighbours' counts and shares take in part of that weight.", "The empty d shell of Cs isn't projected on, so the other atoms' shares take in part of that weight.", "These states are calculated without spin–orbit coupling, which would split Cs 5p, Pb 6p and Se 4p.", "The remaining notes are on the crystal's structure and ground state.", "Without spin–orbit coupling, the gap in r²SCAN+rVV10 of a compound of Pb, Bi or Po can be far wider than the real one, as it is in PbTe and Bi₂Te₃.", "With spin–orbit coupling a gap in r²SCAN+rVV10 is usually too narrow, so it needn't be nearer the real one than the gap without."], "values": {"filled_shells": {"Cs 5p": {"electrons_per_atom": 6.0, "centre_eV": -8.66, "lower_mark_eV": -9.0, "upper_mark_eV": -8.4}, "Pb 6s": {"electrons_per_atom": 2.0, "centre_eV": -6.98, "lower_mark_eV": -9.1, "upper_mark_eV": -0.9}, "Pb 6p": {"electrons_per_atom": 1.6, "centre_eV": null, "lower_mark_eV": null, "upper_mark_eV": -1.7}, "Al 3p": {"electrons_per_atom": 1.7, "centre_eV": null, "lower_mark_eV": null, "upper_mark_eV": -2.2}, "Se 4p": {"electrons_per_atom": 4.7, "centre_eV": -2.36, "lower_mark_eV": -5.0, "upper_mark_eV": -0.9}}, "shares_within_0.3_eV_of_the_valence_band_top_percent": {"Se 4p": 77, "Pb 6s": 18, "Pb 6p": 1, "Al 3p": 1, "the rest": 3}, "shares_within_0.3_eV_of_the_conduction_band_bottom_percent": {"Pb 6p": 57, "Al 3p": 17, "Se 4p": 4, "the rest": 22}, "shares_of_the_highest_filled_state_percent": {"Se 4p": 78, "Pb 6s": 19, "Al 3p": 1, "the rest": 2}, "shares_of_the_lowest_empty_state_percent": {"Pb 6p": 51, "Al 3p": 26, "Se 4p": 3, "the rest": 20}}, "structure": {"cell": {"a": 4.147, "b": 15.993, "c": 11.827}, "sites": [["Cs", "4c", 0, 0.2695, 0.25], ["Pb", "4a", 0, 0, 0], ["Al", "4c", 0, 0.5514, 0.25], ["Se", "4c", 0, 0.9579, 0.25], ["Se", "8f", 0, 0.3727, 0.5803]], "relaxed_in": "r²SCAN+rVV10", "starting_structure": "a calculated one from the Open Quantum Materials Database"}, "ground_state": {"method": "r²SCAN+rVV10", "program": "our DFT code", "energy_above_hull_meV_per_atom": 81, "magnetic_order": "none"}, "notes_on_the_results": {"notes": ["Part of Pb 6p lies far down, among the s bands, which pull its lower mark down to −12.1 eV, and can pull its centre too, which comes out at −3.76 eV, so neither is given as a value.", "Part of Al 3p lies far down, among the s bands, which pull its lower mark down to −13.0 eV, and can pull its centre too, which comes out at −6.32 eV, so neither is given as a value.", "The highest energy at which Cs 5p holds most of the states is −8.33 eV, and the next band begins 0.05 eV above that."]}, "run_times": {"this_property": ["Our DFT code, r²SCAN+rVV10 single point with density of states (12 atoms, 108 k-points, 980-point k-mesh for the density of states): 90 s on 16 vCPUs (Intel Xeon)."]}}